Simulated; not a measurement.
{"formula": "Sr3AgGa", "space_group": "Cmcm", "property": "orbital make-up of the electronic states", "method": {"name": "r²SCAN+rVV10, with Löwdin's projections of the states", "program": "our DFT code", "known_error": "In our tests on 61 crystals, our DFT code and VASP agreed within 0.05 eV on a centre and 1 point on a share nine times in ten, but another choice of orbitals often changes a share by 10 to 60% of itself, and typically moves a centre by 0.1 eV, or by 0.3 for an early metal's d and 0.7 for a metal's p."}, "notes": ["Our DFT code projects the states on free atoms' orbitals, made orthogonal by Löwdin's method, and our own script averages over energy, so counts and shares are approximate.", "A shell's centre is the mean energy of the middle 80% of its filled states, over all its element's atoms, and its marks are the means around their 10% and 90% points. Its count includes its share of the bonds, so a formally empty shell has one too.", "Energies are from the Fermi level, and states are counted down to −12 eV, or −17 for Ga 4s and Ga 4p. A shell may have gaps between its marks, so its centre is a mean and needn't be a level. Weight in a distant band can pull a mark far out, and the centre too.", "Densities of states are of both spins, and are converged to about 5%, except beside narrow peaks and in dips. Those at the Fermi level are averaged over about 0.1 eV, so beside a steep edge they take in its tail.", "The rest of the states lies in shells that aren't named, such as most elements' outer s, or in no orbital, as between the atoms. Most metals' empty p shells aren't projected on, so their neighbours' counts and shares take in part of that weight.", "The empty d shell of Sr is projected on for the shares, and not for the counts.", "The d shell of Sr is wide enough to take in part of the neighbours' states, so its weight at the Fermi level can be too high."], "values": {"filled_shells": {"Ag 4d": {"electrons_per_atom": 9.9, "centre_eV": -4.72, "lower_mark_eV": -4.8, "upper_mark_eV": -4.6}, "Ga 4s": {"electrons_per_atom": 1.7, "centre_eV": -5.64, "lower_mark_eV": -6.2, "upper_mark_eV": -3.1}, "Ga 4p": {"electrons_per_atom": 3.3, "centre_eV": -0.9, "lower_mark_eV": -2.7, "upper_mark_eV": -0.2}}, "states_at_the_fermi_level_per_eV_per_atom": 0.71, "mean_states_per_eV_per_atom_in_ranges_from_the_fermi_level": {"−1.5 to 0 eV": 0.68, "−0.3 to 0 eV": 0.73, "0 to 0.3 eV": 0.74, "0 to 1.5 eV": 0.61}, "shares_at_the_fermi_level_percent": {"Sr 4d": 53, "Ga 4p": 30, "Ag 4d": 2, "the rest": 15}, "states_at_the_fermi_level_per_eV_per_atom_of_its_element": {"Sr 4d": 0.63, "Ag 4d": 0.06, "Ga 4s": 0.017, "Ga 4p": 1.07}}, "structure": {"cell": {"a": 5.536, "b": 21.966, "c": 5.532}, "sites": [["Sr", "4c", 0, 0.0779, 0.25], ["Sr", "4c", 0, 0.2491, 0.25], ["Sr", "4c", 0, 0.4197, 0.25], ["Ag", "4c", 0, 0.6629, 0.25], ["Ga", "4c", 0, 0.841, 0.25]], "relaxed_in": "r²SCAN+rVV10", "starting_structure": "a calculated one from the Alexandria database"}, "ground_state": {"method": "r²SCAN+rVV10", "program": "our DFT code", "energy_above_hull_meV_per_atom": 54, "magnetic_order": "none"}, "notes_on_the_results": {"notes": ["Within 1.5 eV of the Fermi level the density of states, per eV and atom and averaged over about 0.1 eV, is highest (0.97) at the upper end of that range. Within 1.5 eV of the Fermi level it is lowest (0.37) at the lower end of that range."]}, "run_times": {"this_property": ["Our DFT code, r²SCAN+rVV10 single point with density of states, 2 runs (10 atoms, 7×7×7 k-mesh, 12×12×12 k-mesh for the density of states): 56 to 61 s each on 16 vCPUs (AMD EPYC).", "Of these, the runs added for the analysis of the shells (methods run: r²SCAN+rVV10) used 15 vCPU-minutes.", "Of these, the runs added for the analysis of the Fermi level (methods run: r²SCAN+rVV10) used 16 vCPU-minutes.", "A calculation may also rest on runs that weren't added for it."]}}